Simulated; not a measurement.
{"formula": "SrFeAuP", "space_group": "P4/nmm", "property": "plasma frequency and Fermi velocity", "method": {"name": "r²SCAN", "program": "The DFT code and BoltzTraP2 26.3.1", "known_error": "In our tests on 28 metals, its plasma frequencies missed the measured ones by 13% in the median and were mostly too high, most of all in the magnets Fe and FeSn, at 1.7 and 2.6 times the measured."}, "notes": ["BoltzTraP2 interpolated the bands from 1956 irreducible k-points. The sums over the Fermi surface are at 300 K, without spin–orbit coupling. The plasma frequency is Drude's, unscreened. All electrons are taken to have one mean free path λ, which isn't calculated. Correlations that make electrons heavier are left out.", "These are the figures of the magnetic order that is given, and can change much with that order.", "The remaining notes are on the crystal's structure and ground state.", "r²SCAN puts the magnetic metals Cr, Fe and Co too low in energy beside many of their compounds, so one that has been made can seem unstable, most of all where that element is among its competing phases.", "In square sheets of Fe in tetrahedra, r²SCAN gives moments that are too large, and often a gap. Real crystals with such sheets are mostly metals, with smaller moments or, as in FeSe and LiFeAs, no magnetic order.", "r²SCAN can give a metal moments that are too large, or that the real one lacks, and can choose the wrong order."], "caution": "The crystal's structure or ground state is in some doubt; see the notes after the results.", "structure": {"origin_choice": 2, "cell": {"a": 3.883, "c": 10.886}, "sites": [["Sr", "2c", 0.25, 0.25, 0.2604], ["Fe", "2a", 0.75, 0.25, 0], ["Au", "2b", 0.75, 0.25, 0.5], ["P", "2c", 0.25, 0.25, 0.8837]], "relaxed_in": "r²SCAN", "starting_structure": "a calculated one from the Alexandria database"}, "values": {"plasma_frequency_eV": 2.6, "rms_fermi_velocity_1e5_m_per_s": 3.94, "resistivity_times_mean_free_path_1e-16_ohm_m2": 34.5, "lowest_plasma_frequency_eV": 1.26, "highest_plasma_frequency_eV": 3.06, "resistivity_times_mean_free_path_along_best_axis_1e-16_ohm_m2": 26.0, "resistivity_times_mean_free_path_along_worst_axis_1e-16_ohm_m2": 100}, "ground_state": {"method": "r²SCAN", "program": "dft", "energy_above_hull_meV_per_atom": 57, "magnetic_order": "antiferromagnetic"}, "notes_on_the_results": {"notes": ["The plasma frequency is 3.06 eV in the ab plane and 1.26 along c, with a root mean square of 2.60. On their own k-mesh, these sums have 0.34 states per eV and atom at the Fermi level.", "The resistivity times λ is 26.0 × 10⁻¹⁶ Ω m² in the ab plane and 100 along c, with a harmonic mean of 34.5.", "The remaining notes are on the crystal's structure and ground state.", "In its magnetic order, a distortion strains the crystal by up to 0.8%, which is averaged out in the structure that is given."]}, "run_times": {"this_property": ["r²SCAN single point with band energies, 14 runs (16 atoms, 294 k-points, spin-polarised): from 29 s (bands at 50 k-points) to 2.1 min (bands at 320 k-points) on 16 vCPUs (AMD EPYC), summing to 16 min.", "BoltzTraP2, band interpolation and Boltzmann transport, 5 runs (16 atoms): from 3 s (14 bands, 50 irreducible k-points) to 27 s (16 bands, 1,956 irreducible k-points) on 4 vCPUs, summing to 48 s.", "Together these used 4.2 vCPU-hours."]}}